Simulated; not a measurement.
{"formula": "Li4GeS4", "space_group": "Pnma", "property": "refractive index and optical absorption", "method": {"name": "r²SCAN by independent particles, moved to HSE06's gap, without excitons, local fields, phonons or spin–orbit coupling", "program": "dft", "known_error": "In our tests on 54 crystals with direct gaps over 1.2 eV, it missed the refractive index measured below the gap by 3% on average, while Abbe numbers were about a quarter too high, and absorption near the edge was often only half the measured."}, "notes": ["The onsets share the error of HSE06's gap. In our tests on 150 semiconductors to which it gave 1 to 4 eV, HSE06 missed the measured gap by 0.3 eV on average, and was up to about 1 eV too narrow in ionic ones.", "The remaining notes are on the crystal's structure and ground state.", "The gap in r²SCAN is typically 20 to 30% too narrow, by our tests."], "structure": {"cell": {"a": 14.056, "b": 7.744, "c": 6.172}, "sites": [["Li", "4a", 0, 0, 0], ["Li", "4c", 0.0874, 0.25, 0.3724], ["Li", "8d", 0.1778, 0.5012, 0.8135], ["Ge", "4c", 0.4112, 0.25, 0.851], ["S", "4c", 0.0621, 0.25, 0.7684], ["S", "4c", 0.414, 0.25, 0.2091], ["S", "8d", 0.1563, 0.5141, 0.2186]], "relaxed_in": "r²SCAN", "starting_structure": "a measured one from the Crystallography Open Database"}, "values": {"refractive_index_at_long_wavelengths": 2.06, "electronic_permittivity": 4.25, "refractive_index_at_589_nm": 2.13, "refractive_index_at_589_nm_by_polarisation": {"along a": 2.1, "along b": 2.12, "along c": 2.17}, "birefringence_at_long_wavelengths": 0.058, "birefringence_at_589_nm": 0.07, "abbe_number": 22, "onset_of_direct_absorption_at_1_per_μm_eV": 3.93, "onset_above_band_gap_eV": 0.29, "onset_of_direct_absorption_at_10_per_μm_eV": 4.62, "direct_absorption_at_589_nm_per_μm": 0, "efficiency_of_an_ideal_solar_cell_0.5_μm_thick_by_direct_absorption_percent": 0.1}, "ground_state": {"method": "r²SCAN", "program": "dft", "energy_above_hull_meV_per_atom": 0, "magnetic_order": "none"}, "notes_on_the_results": {"notes": ["Every transition is moved up by 0.67 eV, which makes the least direct gap 3.72 eV, as in HSE06. The band gap in HSE06 is 3.65 eV, and without phonons nothing is absorbed between the two.", "The transition across r²SCAN's least direct gap, at Γ, is forbidden or nearly so: its Kane energy 2|p|²/m is under 0.01 eV. The first transition at that point whose mean Kane energy is 1 eV or more lies 0.36 eV higher.", "Some polarisation reaches 1 per μm at 3.89 eV, and at 4.09 eV all of them do, a spread of 0.20 eV. By axis, it is first reached at 4.09 eV along a, 3.89 eV along b and 3.96 eV along c.", "Up to 11 eV, the mean ε₂, smoothed, has peaks of 2.5 at 5.1 eV, 9.0 at 7.4 eV and 8.2 at 8.6 eV."]}, "run_times": {"this_property": ["HSE06 single point with band energies (36 atoms, 18 k-points, bands at 7 k-points): 39 s on 32 vCPUs (AMD EPYC).", "r²SCAN single point with independent-particle optics, 2 runs (36 atoms, 24 k-points): 36 s (1 k-point for the optics, 63 empty bands) and 14 min (131 empty bands) on 4 vCPUs (AMD EPYC).", "Together these used 79 vCPU-minutes."]}}